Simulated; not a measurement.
{"formula": "Na3Ce2HfS6", "space_group": "C2/m", "property": "plasma frequency and Fermi velocity", "method": {"name": "r²SCAN", "program": "The DFT code and BoltzTraP2 26.3.1", "known_error": "In our tests on 28 metals, its plasma frequencies missed the measured ones by 13% in the median and were mostly too high, most of all in the magnets Fe and FeSn, at 1.7 and 2.6 times the measured."}, "notes": ["BoltzTraP2 interpolated the bands from 1522 irreducible k-points. The sums over the Fermi surface are at 300 K, without spin–orbit coupling. The plasma frequency is Drude's, unscreened. All electrons are taken to have one mean free path λ, which isn't calculated. Correlations that make electrons heavier are left out.", "These are the figures of the magnetic order that is given, and can change much with that order.", "Where Ce's 4f states lie at the Fermi level, their correlation can make the real velocity and plasma frequency far lower.", "The remaining notes are on the crystal's structure and ground state.", "r²SCAN leaves the 4f electron of trivalent Ce at the Fermi level, which can make an insulator a metal. A partly filled 4f shell has several states in r²SCAN, and a calculation can end in one that is up to 0.1 eV per atom above the lowest.", "r²SCAN can give a metal moments that are too large, or that the real one lacks, and can choose the wrong order."], "caution": "The crystal's structure or ground state is in some doubt; see the notes after the results.", "structure": {"cell": {"a": 6.924, "b": 11.996, "c": 7.043, "beta": 109.31}, "sites": [["Na", "2a", 0, 0, 0], ["Na", "4g", 0, 0.3327, 0], ["Ce", "4h", 0, 0.167, 0.5], ["Hf", "2d", 0, 0.5, 0.5], ["S", "4i", 0.2712, 0, 0.7278], ["S", "8j", 0.2306, 0.3474, 0.732]], "relaxed_in": "r²SCAN", "starting_structure": "a calculated one from the Alexandria database"}, "values": {"plasma_frequency_eV": 1.38, "rms_fermi_velocity_1e5_m_per_s": 1.94, "resistivity_times_mean_free_path_1e-16_ohm_m2": 53.1, "lowest_plasma_frequency_eV": 1.08, "highest_plasma_frequency_eV": 1.55, "resistivity_times_mean_free_path_along_best_axis_1e-16_ohm_m2": 43.2, "resistivity_times_mean_free_path_along_worst_axis_1e-16_ohm_m2": 80.4}, "ground_state": {"method": "r²SCAN", "program": "dft", "energy_above_hull_meV_per_atom": 50, "magnetic_order": "antiferromagnetic", "kind_of_order_is_decided_in_this_method": false}, "notes_on_the_results": {"notes": ["The plasma frequency is 1.55 eV along a, 1.47 along b and 1.08 normal to the ab plane, with a root mean square of 1.38. On their own k-mesh, these sums have 0.45 states per eV and atom at the Fermi level.", "The resistivity times λ is 43.2 × 10⁻¹⁶ Ω m² at 2° from a, 47.8 along b and 80.4 at 2° from the normal to the ab plane, with a harmonic mean of 53.1.", "The remaining notes are on the crystal's structure and ground state.", "The magnetic order is undecided, since the states that were compared may fill their orbitals differently."]}, "run_times": {"this_property": ["r²SCAN single point with band energies, 9 runs (24 atoms, 144 k-points, spin-polarised): from 85 s (bands at 194 k-points) to 10 min (bands at 507 k-points) on 16 vCPUs, summing to 52 min.", "BoltzTraP2, band interpolation and Boltzmann transport, 4 runs (24 atoms, 18 bands): from 3 s (71 irreducible k-points) to 13 s (1,522 irreducible k-points) on 4 vCPUs (AMD EPYC), summing to 22 s.", "Together these used 14 vCPU-hours."]}}